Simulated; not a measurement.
{"formula": "Nb5Ge", "space_group": "Cmmm", "property": "electron–phonon coupling and superconductivity", "method": {"name": "Harmonic phonons and their coupling to the electrons by linear response in r²SCAN, without spin–orbit coupling, and then the isotropic Eliashberg equations, with an assumed μ* of 0.13, the conventional value (arXiv:cond-mat/9604124), which we take at the phonons' root mean square energy", "program": "dft", "known_error": "In our tests on 39 superconductors it gave 0.3 to 5.5 times the measured transition temperature, and typically 1.3 times, on 20 its λ was typically 1.5 times the value inferred from experiment, and a few metals that hardly superconduct, or don't, got transitions of up to 12 K."}, "notes": ["The mesh of phonons stands for a supercell 12 Å wide. The electrons' smearing of 0.4 eV, with which the phonons were calculated, can hide a weak charge-density wave. For the sums over the Fermi surface, the phonons and their coupling were interpolated onto a much denser mesh.", "With an eighth of the points on the mesh for the Fermi surface, λ comes out within 1%, and the transition within 0.1 K. The full mesh's density of states is within 3% of the converged one. The phonons' own mesh wasn't refined. At q = (0, 1, 0), q = (0, 1, 0.5), q = (0.5, 0.5, 0) and q = (0.5, 0.5, 0.5) in the reciprocal axes of the cell that is given, where a distortion would double the primitive cell, the phonons are merely interpolated, so an instability there could be missed.", "Our own script gets the gap at 0 K, which is Δ and not 2Δ, from the isotropic transition by Mitrović's fit, the coherence length from that gap, and the penetration depth from λ and the plasma energy, as means over directions for a crystal without defects."], "structure": {"cell": {"a": 4.425, "b": 13.628, "c": 3.477}, "sites": [["Nb", "2a", 0, 0, 0], ["Nb", "4i", 0, 0.3335, 0], ["Nb", "4j", 0, 0.1599, 0.5], ["Ge", "2c", 0.5, 0, 0.5]], "relaxed_in": "r²SCAN", "starting_structure": "a calculated one from the Alexandria database"}, "values": {"electron_phonon_coupling_lambda": 0.56, "lambda_by_the_element_that_moves": {"Nb": 0.47, "Ge": 0.1}, "three_lowest_branches_share_of_lambda_percent": 32, "most_strongly_coupled_share_of_the_zone_that_gives_half_of_lambda_percent": 42, "superconducting_temperature_K": 2.1, "superconducting_temperature_at_other_mu_star_K": {"0.10": 3.3, "0.16": 1.3}, "superconducting_temperature_anisotropic_K": 2.1, "superconducting_temperature_by_mcmillans_formula_K": 2.4, "superconducting_temperature_by_allen_and_dynes_formula_K": 2.4, "superconducting_gap_meV": 0.33, "gap_spread_percent": 43, "london_penetration_depth_nm": 66, "coherence_length_nm": 150, "sommerfeld_coefficient_with_phonon_enhancement_mJ_per_K2_per_mol_of_formula_units": 15, "states_of_both_spins_at_fermi_level_per_eV_per_atom": 0.68, "plasma_energy_eV": 3.7, "root_mean_square_fermi_speed_1e6_m_per_s": 0.37, "coupling_weighted_logarithmic_mean_phonon_energy_meV": 16, "coupling_weighted_root_mean_square_phonon_energy_meV": 19, "lambda_times_mean_square_phonon_energy_meV2": 200, "phonon_energy_below_which_half_of_lambda_lies_meV": 18, "highest_phonon_energy_meV": 31}, "ground_state": {"method": "r²SCAN", "program": "dft", "energy_above_hull_meV_per_atom": 67, "magnetic_order": "none"}, "notes_on_the_results": {"notes": ["The anisotropic transition temperature is from equations that let the gap vary over the Fermi surface, and follow the density of states away from the Fermi level. At a quarter of that temperature, the middle 90% of the states at the Fermi level have gaps of 0.26 to 0.39 meV, a spread of 43% of their mean."]}, "run_times": {"this_property": ["r²SCAN single point, 2 runs (6 atoms): 3 s (80 k-points) and 9 s (864 k-points) on 4 vCPUs.", "r²SCAN relaxation (6 atoms, 336 k-points, 5 steps): 8 s on 4 vCPUs (Intel Xeon 6975P-C).", "r²SCAN DFPT electron–phonon coupling with its ground state, Boltzmann resistivity and Eliashberg equations (6 atoms, 324 k-points, 12-point q-mesh, 6,144-point fine k- and q-mesh): 22 min on 60 vCPUs (Intel Xeon).", "Together these used 22 vCPU-hours."]}}